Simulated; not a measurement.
{"formula": "Ti2Fe3Ge", "space_group": "P6_3/mmc", "property": "Bader charges", "method": {"name": "r²SCAN, with Bader's analysis of the density", "program": "our DFT code", "known_error": "In our tests on over 100 crystals, our DFT code's and VASP's mean charges of an element differed by 0.01 e in the median, and by about 0.3 e at most, in perchlorates, where our DFT code's match a calculation with all the electrons."}, "notes": ["A Bader charge is not an oxidation state: in a salt it's usually smaller, and in an alloy it also counts how the atoms share the space.", "Our own script averages the atoms' charges, and gives any maximum of the density on a bond between two like atoms of a non-metal or metalloid to those atoms.", "Electrons between the atoms, as in an electride, count as an atom's unless the density has a maximum there.", "The remaining notes are on the crystal's structure and ground state.", "r²SCAN can give a metal moments that are too large, or that the real one lacks, and can choose the wrong order."], "values": {"mean_charges_e": {"Ti": 1.28, "Fe": -0.53, "Ge": -0.98}, "mean_basin_volumes_Å3": {"Ti": 10.8, "Fe": 13.9, "Ge": 17.1}}, "structure": {"cell": {"a": 4.824, "c": 7.982}, "sites": [["Ti", "4f", "1/3", "2/3", 0.0643], ["Fe", "6h", 0.8281, 0.6562, 0.25], ["Ge", "2a", 0, 0, 0]], "relaxed_in": "r²SCAN", "starting_structure": "a calculated one from the Alexandria database"}, "ground_state": {"method": "r²SCAN", "program": "our DFT code", "energy_above_hull_meV_per_atom": 0, "magnetic_order": "ferrimagnetic"}, "run_times": {"this_property": ["Our DFT code, r²SCAN single point with Bader charges (12 atoms, 700 k-points, spin-polarised): 29 s on 16 vCPUs (AMD EPYC)."]}}